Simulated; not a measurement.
{"formula": "Ti4GaAlO2", "space_group": "P-6m2", "property": "plasma frequency and Fermi velocity", "method": {"name": "r²SCAN", "program": "The DFT code and BoltzTraP2 26.3.1", "known_error": "In our tests on 28 metals, its plasma frequencies missed the measured ones by 13% in the median and were mostly too high, most of all in the magnets Fe and FeSn, at 1.7 and 2.6 times the measured."}, "notes": ["BoltzTraP2 interpolated the bands from 408 irreducible k-points. The sums over the Fermi surface are at 300 K, without spin–orbit coupling. The plasma frequency is Drude's, unscreened. All electrons are taken to have one mean free path λ, which isn't calculated. Correlations that make electrons heavier are left out."], "values": {"plasma_frequency_eV": 2.77, "rms_fermi_velocity_1e5_m_per_s": 2.46, "resistivity_times_mean_free_path_1e-16_ohm_m2": 17.1, "lowest_plasma_frequency_eV": 2.01, "highest_plasma_frequency_eV": 3.08, "resistivity_times_mean_free_path_along_best_axis_1e-16_ohm_m2": 13.4, "resistivity_times_mean_free_path_along_worst_axis_1e-16_ohm_m2": 38.6}, "structure": {"cell": {"a": 2.899, "c": 14.018}, "sites": [["Ti", "2g", 0, 0, 0.3426], ["Ti", "2h", "1/3", "2/3", 0.1543], ["Ga", "1a", 0, 0, 0], ["Al", "1d", "1/3", "2/3", 0.5], ["O", "2i", "2/3", "1/3", 0.2483]], "relaxed_in": "r²SCAN", "starting_structure": "a calculated one from the Open Quantum Materials Database"}, "ground_state": {"method": "r²SCAN", "program": "dft", "energy_above_hull_meV_per_atom": 86, "magnetic_order": "none"}, "notes_on_the_results": {"notes": ["The plasma frequency is 3.08 eV in the ab plane and 2.01 along c, with a root mean square of 2.77. On their own k-mesh, these sums have 0.62 states per eV and atom at the Fermi level.", "The resistivity times λ is 13.4 × 10⁻¹⁶ Ω m² in the ab plane and 38.6 along c, with a harmonic mean of 17.1."]}, "run_times": {"this_property": ["r²SCAN single point with band energies, 2 runs (8 atoms, 588 k-points): 13 s (bands at 90 k-points) and 20 s (bands at 168 k-points) on 4 vCPUs (AMD EPYC).", "r²SCAN single point with band energies, 3 runs (8 atoms, 588 k-points): from 11 s to 12 s (both of those: bands at 320 k-points) on 16 vCPUs (AMD EPYC), summing to 34 s.", "BoltzTraP2, band interpolation and Boltzmann transport, 3 runs (8 atoms, 6 bands): from 5 s (90 irreducible k-points) to 8 s (408 irreducible k-points) on 4 vCPUs (Intel Xeon), summing to 18 s.", "Together these used 12 vCPU-minutes."]}}